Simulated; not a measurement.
{"property": "core-level binding energies and their shifts (XPS)", "surface": "amorphous SiO₂ with 4.1 OH per nm²", "species": "What this step leaves on the surface.", "step": "First ligand exchange, on amorphous SiO₂ with 4.1 OH per nm²: Sn(NMe₂)₄ binds at O–H and loses NMe₂ as HNMe₂", "equation": "O–H* + Sn(NMe₂)₄ → O–Sn(NMe₂)₃* + HNMe₂", "notation": "A star marks what is bound to the surface. NMe₂ is dimethylamido.", "molecules": ["Sn(NMe₂)₄, tetrakis(dimethylamido)tin (TDMASn)", "HNMe₂, dimethylamine"], "structure_from": "r²SCAN+rVV10 in our DFT code relaxed it, after a search with a learned potential. In that functional the step's energy is -1.64 eV, where a negative one is downhill. That doesn't show that the step occurs, and the product may have lower forms.", "series": ["Core levels after a step on several surfaces: Sn(NMe₂)₄ binds at X–H and loses NMe₂ as HNMe₂, changing the surface", "Core levels after a step on amorphous SiO₂ with 4.1 OH per nm²: M(NMe₂)₄ binds at O–H and loses NMe₂ as HNMe₂, changing the central atom M", "Core levels after a step on amorphous SiO₂ with 4.1 OH per nm²: Sn(NMe₂)₄ loses one NMe₂ after another, the first as it arrives from the gas, changing the number of ligands already lost"], "slab": "The slab was cut from a glass that the learned potential PET-MAD-S 1.6 quenched from the melt, and that r²SCAN+rVV10 relaxed to zero stress. Its lower part is held, and the cut bonds there are capped with H or OH. That potential chose which silanols to condense, and annealed the top, and r²SCAN+rVV10 then chose among several forms. Here its cell has 60 O, 29 Si, 29 H, Sn, 6 C and 3 N in all, on 1.45 nm², which makes 0.69 of the added species per nm². This is one patch of 1.5 nm² of one glass, whose sites differ from each other and from other patches'. It has strained small rings, and hollows about 5 Å deep. The clean face is metastable, as a rearranged form of a slab of 101 atoms lies about 1.6 eV lower in r²SCAN+rVV10.", "definition": "A binding energy is the energy that takes one electron out of that atom's core shell, with the other electrons relaxed and the nuclei held, as in the main line of an X-ray photoelectron spectrum (XPS). It counts from the clean face's vacuum level, with the substrate's own lines held where they are on the clean face, as spectra are aligned in practice. A measured spectrum counts from the sample's Fermi level, and so lies several eV lower, so it's the distances between the lines here, the substrate's included, that compare with one. A shift is this line less the other, so that a positive one is a higher binding energy. Its initial-state part is the change in the depth of the shell's Kohn–Sham level without a hole, and its final-state part is the rest, which is negative where the hole is better screened. Satellites, multiplets and vibrations are left out.", "method": "Plane-wave PAW DFT in VASP 6.6.1, in r²SCAN, HSE06 and PBEsol, all on that one structure, with a cutoff of 450 eV, real-space projectors, Gaussian smearing of 0.05 eV, the Γ point, and the Coulomb kernel cut off across the vacuum. The PAW files are O, Si_GW, H, Sn_d, C and N_GW. Each energy is the difference of two self-consistent total energies, with and without the hole (ΔSCF). The hole is spherical and has no spin, and the rest of the core is frozen. The runs have no spin. The electron leaves the slab. Our own classical correction turns the thin slab, with a hole in every cell, into a thick solid with one hole. It treats the hole as a charge in a layered dielectric (after Komsa and Pasquarello, Phys. Rev. Lett. 110, 095505, 2013), whose permittivity is the slab's own answer to a field in r²SCAN. With a hole the bands' fillings are held, with few or no empty bands, so VASP's warnings of too few bands and of their order are expected. The energy is minimised until a step gains under 3 meV, or for at most 16 steps (twice, if those still gain over 30), in PBEsol from the ground state's orbitals, and then in each other functional from the last one's. That aims at the state which grows out of the ground state, though where the hole pulls an empty level down, electrons can drift into it. Charges are Bader's, from critic2, and count the hole's own. They're only a rough guide to a shift, since a hole makes its atom's basin swell, and the border between two atoms of one element moves easily. So a species' gain of Bader electrons overstates what the hole draws from the slab, most of all where its atom is bonded to the surface. A bond here is a distance within about 0.4 Å of the sum of two covalent radii.", "scale": "The calculation gives only differences, so each functional is made to match one measured line of each element, which no shift depends on: Sn 3d5/2 at 484.9 eV from the Fermi level in white tin (as given by the X-Ray Data Booklet), with HSE06 made to match r²SCAN on SnMe4 gas instead; N 1s at 405.52 eV in NH3 gas (as given by Jana and Herbert, 2023); C 1s at 290.84 eV in CH4 gas (as given by Wang and Chong, 2025); O 1s at 539.9 eV in H2O gas (as given by Ozaki et al., 2016); Si 2p3/2 at 107.1 eV in SiH4 gas (our estimate from the 107.3 eV that Ozaki et al., 2016 give for Si 2p, which we take for the doublet's centre). ", "known_errors": "Our lab check was on OH, water and small molecules on oxides, half of them on TiO₂. r²SCAN missed 14 measured shifts between two lines of one element in one sample by 0.30 eV on average, or 11% of their mean size (HSE06 by 0.31 eV and PBEsol by 0.29 eV), and by 1.1 at most, and had the right sign in 14 of the 14 of 0.2 eV or more. It missed 4 distances between lines of unlike elements by 0.34 eV on average, or 0.16% (HSE06 by 0.26 eV and PBEsol by 0.53 eV), and by 0.5 at most. That met our own marks. It had no case like this one, with such a species on this sort of substrate, so these values' errors may be larger. The scale of Sn is set in a metallic crystal, and carries over to other materials less well. On such scales r²SCAN's binding energies of gases were off from measurements by -0.1 to +0.1 eV for Sn, -1.2 to -0.3 eV for Ti, -1.1 to -0.3 eV for Cr, +0.3 to +0.4 eV for Fe and +0.2 to +0.9 eV for Co (at most 0.3%), and no other element was tested. A distance between such a line and another element's has that error too, and shifts between like compounds should be surer. On the molecules by which we chose the PAW files, r²SCAN's shifts differed on average from those of all-electron PySCF, whose whole core relaxes, by 0.03 eV for Sn (1%; 5 molecules; 0.17 eV in the final-state part alone), 0.04 eV for N (1%; 8 molecules; 0.02 eV in the final-state part alone), 0.05 eV for C (1%; 10 molecules; 0.03 eV in the final-state part alone), 0.03 eV for O (2%; 8 molecules; 0.05 eV in the final-state part alone) and 0.18 eV for Si (7%; 6 molecules; 0.11 eV in the final-state part alone). In tests on a few insulators and semiconductors, a line moved by 0.03 eV on average and 0.16 at most with the holes twice as far apart, at the same coverage (21 holes, in PBEsol); by 0.03 eV on average and 0.10 at most with a thicker slab (9 holes, in PBEsol); by 0.01 eV on average and 0.08 at most with a finer k-mesh (15 holes, in PBEsol); by 0.03 eV on average and 0.13 at most with a cutoff of 600 eV and exact projectors (9 holes, in r²SCAN). Between our thin slabs of one compound, the distance of the substrate's own lines from each other varies by up to about 0.4 eV (0.7 in SrTiO₃). No shift of a surface species from a free molecule was checked against measurements, and such a one also has the error of the face's vacuum level. The lines are for this coverage, and include the field of the species in the other cells. In three PBEsol tests outside metals, a quarter of the coverage moved a line by 0.14 to 0.37 eV, or 14 to 27% of the species' change to the vacuum level. A line also depends on its structure: bonds 0.02 Å shorter moved one molecule's Hf 4f by 0.22 eV.", "substrate": {"about": "Its own lines are of a hole on one atom near the clean slab's middle, which is only 5 Å under its outermost atoms, moved by their initial-state shifts to the mean of that element's atoms there.", "binding_energy_eV": {"Si 2p3/2": {"r²SCAN": 108.86, "HSE06": 108.91, "PBEsol": 108.59}, "O 1s": {"r²SCAN": 538.2, "HSE06": 538.17, "PBEsol": 538.16}}, "standard_deviation_of_those_atoms'_levels_in_r²SCAN_eV": {"Si": 0.18, "O": 0.16}, "electronic_permittivity_in_the_slab's_middle_in_r²SCAN": 2.3, "change_of_the_vacuum_level_from_the_clean_face's_in_r²SCAN_eV": -0.69}, "lines": [{"line": "Sn 3d5/2", "atom": "Sn1", "which_is": "Sn in C6H18N3Sn, bonded to 3 N, and to O of the surface", "atoms_like_it_with_itself": 1, "bond_lengths_ang": {"N": [2.0, 2.01, 2.06], "surface O": [2.01]}, "height_over_the_clean_face's_outermost_heavy_atom_ang": 0.8, "binding_energy_eV": {"r²SCAN": 492.62, "HSE06": 492.75, "PBEsol": 492.41}, "shifts": [{"from": "free Sn(NMe2)4's Sn bonded to 4 N", "eV": {"r²SCAN": 1.14, "HSE06": 1.17, "PBEsol": 1.08}, "initial-state_part_in_r²SCAN_eV": 1.61, "final-state_part_in_r²SCAN_eV": -0.47}], "in_r²SCAN": {"bader_charge_without_and_with_the_hole_e": [2.16, 2.37], "species'_gain_of_bader_electrons_with_the_hole": 0.16, "correction_for_the_hole's_images_already_included_eV": 2.46}}, {"line": "N 1s", "atom": "N2", "which_is": "N in C6H18N3Sn, bonded to 2 C and Sn", "atoms_like_it_with_itself": 3, "bond_lengths_ang": {"C": [1.46, 1.46], "Sn": [2.0]}, "height_over_the_clean_face's_outermost_heavy_atom_ang": -0.4, "binding_energy_eV": {"r²SCAN": 404.0, "HSE06": 404.04, "PBEsol": 404.12}, "shifts": [{"from": "free Sn(NMe2)4's N bonded to 2 C and Sn", "eV": {"r²SCAN": 0.62, "HSE06": 0.59, "PBEsol": 0.57}, "initial-state_part_in_r²SCAN_eV": 1.3, "final-state_part_in_r²SCAN_eV": -0.68}], "in_r²SCAN": {"bader_charge_without_and_with_the_hole_e": [-1.28, -1.18], "species'_gain_of_bader_electrons_with_the_hole": 0.09, "range_of_the_like_atoms'_initial-state_shifts_from_this_one_eV": [-0.05, 0.34], "correction_for_the_hole's_images_already_included_eV": 2.4}}, {"line": "C 1s", "atom": "C3", "which_is": "C in C6H18N3Sn, bonded to 3 H and N", "atoms_like_it_with_itself": 6, "bond_lengths_ang": {"H": [1.09, 1.1, 1.1], "N": [1.46]}, "height_over_the_clean_face's_outermost_heavy_atom_ang": 2.5, "binding_energy_eV": {"r²SCAN": 291.4, "HSE06": 291.44, "PBEsol": 291.34}, "shifts": [{"from": "free Sn(NMe2)4's C bonded to 3 H and N", "eV": {"r²SCAN": 0.44, "HSE06": 0.46, "PBEsol": 0.4}, "initial-state_part_in_r²SCAN_eV": 0.93, "final-state_part_in_r²SCAN_eV": -0.49}], "in_r²SCAN": {"bader_charge_without_and_with_the_hole_e": [0.37, -0.76], "species'_gain_of_bader_electrons_with_the_hole": 0.07, "range_of_the_like_atoms'_initial-state_shifts_from_this_one_eV": [-0.15, 0.23], "correction_for_the_hole's_images_already_included_eV": 2.58}}, {"line": "O 1s", "atom": "O4", "which_is": "surface O bonded to Si, and to Sn of the species", "atoms_like_it_with_itself": 1, "bond_lengths_ang": {"Si": [1.61], "species Sn": [2.01]}, "hydrogen_bonds": ["accepted from O, 1.84 Å from the H"], "height_over_the_clean_face's_outermost_heavy_atom_ang": -0.4, "binding_energy_eV": {"r²SCAN": 537.33, "HSE06": 537.34, "PBEsol": 537.34}, "shifts": [{"from": "the substrate's own line", "eV": {"r²SCAN": -0.87, "HSE06": -0.83, "PBEsol": -0.82}, "initial-state_part_in_r²SCAN_eV": -0.18, "final-state_part_in_r²SCAN_eV": -0.69}], "in_r²SCAN": {"bader_charge_without_and_with_the_hole_e": [-1.48, -0.86], "correction_for_the_hole's_images_already_included_eV": 2.37}}], "agreement_of_the_functionals": {"shifts_whose_sign_they_agree_on": 4, "shifts_whose_sign_they_disagree_on": 0, "their_mean_span": "0.06 eV, or 8% of the shifts' mean size"}, "clean_face's_top_atoms'_binding_energies_in_r²SCAN_eV": ["O bonded to H and Si, 0.0 Å deep: 537.80", "O bonded to H and Si, 0.4 Å deep: 538.92", "O bonded to 2 Si, 2.8 Å deep: 538.15"], "structure": {"about": "In Å, with z along the outward normal. The atoms with lines are numbered, and the rest of the species and the slab's nearest atoms follow.", "cell_ang": [[12.048, 0.0, 0.0], [-0.184, 12.041, 0.0], [0.0, 0.0, 24.0]], "atoms": ["Sn1 0.00 0.00 0.00", "N2 1.63 -0.28 -1.12", "C3 -1.02 2.18 1.77", "O4 -1.50 0.72 -1.14", "C 2.77 0.62 -1.07", "C 1.99 -1.63 -1.55", "H 3.21 0.70 -2.07", "H 3.56 0.27 -0.39", "H 2.47 1.62 -0.77", "H 1.10 -2.27 -1.62", "H 2.72 -2.10 -0.89", "H 2.44 -1.57 -2.55", "C 1.37 1.86 1.93", "N 0.09 1.27 1.56", "H 1.36 2.11 3.00", "H 2.19 1.16 1.76", "H 1.59 2.79 1.38", "H -1.08 2.44 2.83", "H -1.97 1.71 1.48", "H -0.92 3.11 1.19", "C 0.02 -2.60 1.37", "N -0.86 -1.80 0.50", "C -2.19 -1.66 1.12", "H 1.00 -2.70 0.91", "H -0.41 -3.60 1.48", "H 0.13 -2.16 2.37", "H -2.14 -1.18 2.11", "H -2.64 -2.65 1.24", "H -2.85 -1.08 0.48", "Si -1.45 2.00 -2.12", "H -1.18 -2.95 -0.68", "H -3.30 0.36 -1.12", "O -2.93 2.62 -2.23", "H -5.09 -0.85 -0.90", "O -1.34 -3.80 -1.19", "O -0.95 1.57 -3.62", "O -0.43 3.14 -1.52", "O 1.33 -2.67 -4.74", "O 1.09 -0.01 -4.33", "O -4.24 0.53 -1.33", "O 1.36 2.60 -3.26", "O -5.38 -1.78 -0.78", "Si 0.68 -1.27 -5.30", "Si -4.39 1.88 -2.23", "Si 0.56 3.87 -2.59", "Si 0.57 1.54 -4.22", "O -6.40 -3.84 -1.99"]}, "run_times": ["the ground state of a slab in VASP, in PBEsol and then r²SCAN and then HSE06, with its answer to a field (128 atoms): 896 s on 16 vCPUs (AMD EPYC).", "a core hole of a slab in VASP, in PBEsol and then r²SCAN and then HSE06, 4 runs (128 atoms): 598 to 732 s each on 16 vCPUs (AMD EPYC, Intel Xeon)."]}